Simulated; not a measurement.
{"formula": "Zn2GeSiN4", "space_group": "I-42m", "property": "spin–orbit splittings at the band edges", "method": {"name": "r²SCAN with spin–orbit coupling", "program": "dft", "known_error": "In our tests on 11 semiconductors with no atom heavier than tellurium, r²SCAN's split-off energies were typically 5% under the measured ones (in Carrier and Wei, arXiv:cond-mat/0403409), while its gaps are usually too narrow, and its spin splittings have had only one test against measurement (Sakano et al., arXiv:1205.3005)."}, "notes": ["The bands, and so the gap, were made self-consistent with spin–orbit coupling, with no atom moved.", "Coordinates of k are in the reciprocal axes of the conventional cell.", "The remaining notes are on the crystal's structure and ground state.", "The gap in r²SCAN is typically 20 to 30% too narrow, by our tests."], "caution": "The crystal's structure or ground state is in some doubt; see the notes after the results.", "values": {"r²SCAN_gap_without_the_coupling_eV": 2.22, "r²SCAN_gap_with_the_coupling_eV": 2.22, "valence_top_at": "zone-boundary point k = (0.5, 0.5, 0)", "conduction_bottom_at": "Γ", "valence_spin_splitting_meV": 0, "valence_spin_splitting_coefficient_α_eV_Å": "under 0.05", "conduction_spin_splitting_meV": 0, "conduction_spin_splitting_coefficient_α_eV_Å": "under 0.05"}, "structure": {"cell": {"a": 4.309, "c": 9.227}, "sites": [["Zn", "4d", 0, 0.5, 0.25], ["Ge", "2a", 0, 0, 0], ["Si", "2b", 0, 0, 0.5], ["N", "8i", 0.2383, 0.2383, 0.3919]], "relaxed_in": "r²SCAN", "starting_structure": "a calculated one from the Alexandria database"}, "ground_state": {"method": "r²SCAN", "program": "dft", "energy_above_hull_meV_per_atom": 73, "magnetic_order": "none"}, "notes_on_the_results": {"notes": ["Without the coupling, neither edge is a threefold level that lies clear of the other bands, so no split-off energy is given.", "Spins at the valence edge: the band's two branches lie within 1 meV of each other. Near the zone-boundary point k = (0.5, 0.5, 0) they have no splitting that is linear in k, or one with a coefficient under 0.05 eV Å. The fit gives about 0.047, which is too small to be resolved here.", "Spins at the conduction edge: the band's two branches lie within 1 meV of each other. Near Γ they have no splitting that is linear in k, or one with a coefficient under 0.05 eV Å. The fit gives about 0.012, which is too small to be resolved here.", "The remaining notes are on the crystal's structure and ground state.", "Another structure of this formula, one from the Materials Project in space group P2_1, lies 67 meV per atom below the crystal."]}, "run_times": {"this_property": ["r²SCAN+SOC single point with band energies (8 atoms, 128 k-points, with a search for the band edges over many further k-points): 11 s on 16 vCPUs (AMD EPYC)."]}}